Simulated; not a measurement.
{"formula": "Rb2CaHf3O8", "space_group": "R3m", "property": "refractive index and optical absorption", "method": {"name": "r²SCAN by independent particles, moved to HSE06's gap, without excitons, local fields, phonons or spin–orbit coupling", "program": "dft", "known_error": "In our tests on 54 crystals with direct gaps over 1.2 eV, it missed the refractive index measured below the gap by 3% on average, while Abbe numbers were about a quarter too high, and absorption near the edge was often only half the measured."}, "notes": ["The remaining notes are on the crystal's structure and ground state.", "The gap in r²SCAN is typically 20 to 30% too narrow, by our tests."], "values": {"refractive_index_at_long_wavelengths": 1.77, "electronic_permittivity": 3.13, "refractive_index_at_589_nm": 1.79, "refractive_index_at_589_nm_by_polarisation": {"across c": 1.84, "along c": 1.71}, "birefringence_at_long_wavelengths": 0.116, "birefringence_at_589_nm": 0.124, "abbe_number": 42, "onset_of_direct_absorption_at_1_per_μm_eV": 5.54, "onset_above_band_gap_eV": 0.09, "onset_of_direct_absorption_at_10_per_μm_eV": 6.24, "direct_absorption_at_589_nm_per_μm": 0, "efficiency_of_an_ideal_solar_cell_0.5_μm_thick_by_direct_absorption_percent": 0.0}, "structure": {"cell": {"a": 6.53, "c": 20.364}, "sites": [["Rb", "3a", 0, 0, 0], ["Rb", "3a", 0, 0, 0.3523], ["Ca", "3a", 0, 0, 0.5177], ["Hf", "9b", 0.1654, 0.8346, 0.8334], ["O", "3a", 0, 0, 0.2184], ["O", "3a", 0, 0, 0.7815], ["O", "9b", 0.1575, 0.8425, 0.1186], ["O", "9b", 0.1857, 0.8143, 0.5536]], "relaxed_in": "r²SCAN", "starting_structure": "a calculated one from the Alexandria database"}, "ground_state": {"method": "r²SCAN", "program": "dft", "energy_above_hull_meV_per_atom": 66, "magnetic_order": "none"}, "notes_on_the_results": {"notes": ["Every transition is moved up by 0.93 eV, which makes the least direct gap 5.49 eV, as in HSE06. The band gap in HSE06 is 5.45 eV, and without phonons nothing is absorbed between the two.", "The transition across r²SCAN's least direct gap, at Γ, is allowed: its Kane energy 2|p|²/m is 1.86 eV, as a mean over polarisations (2.8 across c and 0.00 along c). That is summed over the 2 transitions within about 0.03 eV of the lowest.", "Some polarisation reaches 1 per μm at 5.52 eV, and at 5.86 eV all of them do, a spread of 0.34 eV. By axis, it is first reached at 5.52 eV across c and 5.86 eV along c.", "Up to 12 eV, the mean ε₂, smoothed by 0.1 eV, has peaks of 3.9 at 7.5 eV, 2.9 at 8.7 eV, 3.0 at 9.8 eV and 3.2 at 10.5 eV.", "The onsets share the error of HSE06's gap. In our tests on crystals other than halides to which it gave 4 to 6 eV, HSE06 missed 14 measured band gaps by 0.4 eV on average, nearly always too narrow, and 28 edges of absorption by as much, either way."]}, "run_times": {"this_property": ["HSE06 single point with band energies (14 atoms, 25 k-points, bands at 4 k-points): 41 s on 16 vCPUs (Intel Xeon).", "r²SCAN single point with independent-particle optics (14 atoms, 108 k-points, 147 bands, k·p interpolation between the k-points): 76 s on 4 vCPUs (Intel Xeon).", "r²SCAN single point with independent-particle optics (14 atoms, 108 k-points, 1 k-point for the optics, 51 empty bands): 36 s on 4 vCPUs (Intel Xeon).", "Together these used 18 vCPU-minutes."]}}